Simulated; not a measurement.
{"formula": "ZrSiO4", "space_group": "I4_1/a", "property": "electric field gradients and quadrupole couplings", "method": {"name": "r²SCAN", "program": "dft", "known_error": "In our tests on 74 crystals, 83 quadrupole couplings of various elements lay typically 10% from the measured ones, and within 25% four times in five, though small ones can be far off."}, "notes": ["The gradients are for atoms at rest. Vzz is the tensor's principal value of largest size. A coupling is the size of eQVzz/h, for the isotope's tabulated quadrupole moment Q (Stone, IAEA, INDC(NDS)-0833, 2021).", "The remaining notes are on the crystal's structure and ground state.", "The measured crystal that matches it was made under high pressure, and may be only metastable at normal pressure.", "A real form can lie above another if it is made at high pressure or temperature. DFT can also misrank two forms, as r²SCAN puts rutile above anatase, and hcp Co above bcc.", "The gap in r²SCAN is typically 20 to 30% too narrow, by our tests."], "caution": "Some of these results are doubtful; see the notes after them.", "structure": {"origin_choice": 2, "cell": {"a": 4.739, "c": 10.534}, "sites": [["Zr", "4a", 0, 0.25, 0.125], ["Si", "4b", 0, 0.25, 0.625], ["O", "16f", 0.157, 0.0087, 0.2977]], "relaxed_in": "r²SCAN", "starting_structure": "a measured one from the Crystallography Open Database"}, "values": {"sites": {"Zr": {"Vzz_1e21_V_per_m2": 1.01, "asymmetry": 0.0, "isotope": "91Zr", "quadrupole_coupling_size_MHz": 4.3, "highest_NQR_line_MHz": 1.29}, "Si": {"Vzz_1e21_V_per_m2": 3.21, "asymmetry": 0.0}, "O": {"Vzz_1e21_V_per_m2": 6.31, "asymmetry": 0.92, "Vzz_axis": "towards a neighbouring Si", "isotope": "17O", "quadrupole_coupling_size_MHz": 3.9, "highest_NQR_line_MHz": 1.05}}}, "ground_state": {"method": "r²SCAN", "program": "dft", "energy_above_hull_meV_per_atom": 69, "magnetic_order": "none"}, "notes_on_the_results": {"notes": ["By Löwdin's projections, O's p orbital along the axis of Vzz holds 1.61 electrons, and the two across it 1.75 each on average. These counts move charge from anions to cations, so they compare only between sites with like neighbours, and to about 0.03 electron. So small an imbalance says little about the gradient.", "Where the asymmetry is near 1, Vzz's sign and axis say little.", "The remaining notes are on the crystal's structure and ground state.", "The crystal lies 69 meV per atom above another structure of this formula, a measured one (COD 9002555) in space group I4_1/amd."]}, "run_times": {"this_property": ["r²SCAN single point with electric field gradients (12 atoms, 432 k-points): 14 s on 4 vCPUs (Intel Xeon).", "r²SCAN single point (12 atoms, 432 k-points): 18 s on 4 vCPUs (Intel Xeon).", "Together these used 2.1 vCPU-minutes."]}}